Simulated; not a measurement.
{"formula": "Cs2UCl2F4", "space_group": "C2/m", "property": "refractive index and optical absorption", "method": {"name": "r²SCAN+U by independent particles, moved to HSE06's gap, without excitons, local fields, phonons or spin–orbit coupling", "program": "dft", "known_error": "We have no test on magnets, and in our tests on 54 other crystals with direct gaps over 1.2 eV, it missed the refractive index measured below the gap by 3% on average."}, "notes": ["In a magnet one shift for all transitions is crude, and those within an ion's own shell, which colour many such crystals, are missing. With uranium, spin–orbit coupling could lower the edge by anything from almost nothing to about 1.2 eV, and no value from this spectrum is corrected for that. If p, d or f levels of uranium form a band edge, spin–orbit coupling mixes them, which can brighten a weak or forbidden transition, though not one that parity forbids, and can shrink the spread between polarisations. r²SCAN+U misplaces the f levels of uranium, so the transitions from or to them are unreliable.", "Spin–orbit coupling, which is left out, splits a partly filled f shell, and may change the gap and this spectrum markedly.", "The onsets share the error of HSE06's gap. We have no test on such magnets, and in our tests on four magnetic dioxides of actinides HSE06 missed the measured gap by 0.3 eV on average.", "Coordinates of k are in the reciprocal axes of the conventional cell.", "The remaining notes are on the crystal's structure and ground state.", "The ground state's moments on uranium are the spins alone, without the orbital moments that spin–orbit coupling brings. The real moments on uranium, and their order, may be quite different, or they may vanish.", "In our tests on UO₂, CeO₂ and CeF₃, the gap in r²SCAN+U was about 1 to 3 eV too narrow (against the measured gaps in Chen and Kaltsoyannis, J. Phys. Chem. C 126, 11426, 2022; Lukens et al., Chemical Science, 2023; and Itoh et al., Journal of Luminescence, 2009).", "With spin–orbit coupling a gap in r²SCAN+U is usually too narrow, so it needn't be nearer the real one than the gap without.", "r²SCAN+U can choose the wrong magnetic order, or give one to a crystal that really has none."], "caution": "The crystal's structure or ground state is in some doubt; see the notes after the results.", "values": {"refractive_index_at_long_wavelengths": 1.56, "electronic_permittivity": 2.43, "refractive_index_at_589_nm": 1.57, "refractive_index_at_589_nm_by_polarisation": {"at 24° from c": 1.55, "along b": 1.57, "at 20° from a": 1.61}, "birefringence_at_long_wavelengths": 0.056, "birefringence_at_589_nm": 0.061, "abbe_number": 56, "onset_of_direct_absorption_at_1_per_μm_eV": 5.98, "onset_above_band_gap_eV": 2.22, "onset_of_direct_absorption_at_10_per_μm_eV": 6.14, "direct_absorption_at_589_nm_per_μm": 0, "efficiency_of_an_ideal_solar_cell_0.5_μm_thick_by_direct_absorption_percent": 0.0}, "structure": {"cell": {"a": 13.425, "b": 6.792, "c": 5.392, "beta": 93.89}, "sites": [["Cs", "4i", 0.3587, 0, 0.3412], ["U", "2a", 0, 0, 0], ["Cl", "4i", 0.1854, 0, 0.8125], ["F", "8j", 0.0477, 0.2339, 0.2467]], "relaxed_in": "r²SCAN+U (U = 1 eV on uranium)", "starting_structure": "a calculated one from the Alexandria database"}, "ground_state": {"method": "r²SCAN+U", "program": "dft", "energy_above_hull_meV_per_atom": 55, "magnetic_order": "ferromagnetic", "kind_of_order_is_decided_in_this_method": false}, "notes_on_the_results": {"notes": ["Every transition is moved up by 1.38 eV, which makes the least direct gap 3.77 eV, as in HSE06. That is also its band gap, to within 0.02 eV.", "The transition across r²SCAN+U's least direct gap, at a point near k = (0, 0.37, 0), is forbidden or nearly so: its Kane energy 2|p|²/m is under 0.01 eV. No transition at that point up to 3.0 eV higher has a mean Kane energy of 1 eV.", "Direct absorption that is under 1 per μm, but can still matter in a thick piece, begins at the least direct gap of 3.77 eV.", "Some polarisation reaches 1 per μm at 5.96 eV, and at 6.15 eV all of them do, a spread of 0.19 eV. The first polarisation lies at 25° from a and the last at 28° from c, 89° apart.", "Up to 11 eV, the mean ε₂, smoothed by 0.1 eV, has 5 peaks, of which the lowest in energy and the most prominent are 0.69 at 6.3 eV, 1.2 at 8.1 eV, 2.2 at 9.3 eV and 2.8 at 10.7 eV.", "The remaining notes are on the crystal's structure and ground state.", "The magnetic order is undecided, since the lowest states are too close to rank with confidence."]}, "run_times": {"this_property": ["HSE06 single point with band energies, 2 runs (9 atoms, 30 k-points, bands at 6 k-points, spin-polarised): 1.8 to 4.0 min each on 16 vCPUs.", "PBEsol+U single point, 2 runs (9 atoms, 15 k-points, spin-polarised): 9 to 16 s each on 4 vCPUs (Intel Xeon).", "PBEsol+U search for the lowest filling of the orbitals (9 atoms, 15 k-points, spin-polarised, light settings): 25 s on 4 vCPUs (Intel Xeon).", "r²SCAN+U single point with independent-particle optics, 2 runs (9 atoms, 160 k-points, spin-polarised): 52 s (1 k-point for the optics, 29 empty bands) and 6.7 min (57 empty bands, k·p interpolation between the k-points) on 16 vCPUs (Intel Xeon).", "Together these used 3.6 vCPU-hours."]}}